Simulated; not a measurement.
{"molecule": "LaH(OEt)2", "what": "How diethoxohydridolanthanum ionises, takes up an electron and breaks into ions, in the gas", "formula": "C4H11LaO2", "ligands": {"OEt": "ethoxo"}, "about": "Each species is calculated as one molecule in vacuum, in its lowest form found. Molecules are chosen to fill series, and some have never been made.", "series": ["The ions of MH(OEt)2, in the gas", "The ions of La(OEt)2X, in the gas", "The ions of LaHX2, in the gas", "The ions of LaH₃₋ₙ(OEt)ₙ, in the gas", "Ions by the loss of H from MH(OEt)2, in the gas", "Ions by the loss of X from La(OEt)2X, in the gas", "Ions by the loss of H from LaHX2, in the gas", "Ions by the loss of OEt from MH(OEt)2, in the gas", "Ions by the loss of OEt from La(OEt)2X, in the gas", "Ions by the loss of X from LaHX2, in the gas"], "method": {"program": "PySCF 2.15.1, with density fitting. Our own code converges most of its orbitals, by direct minimisation, moves the atoms, and does some of its sums in a faster order.", "structures": "Relaxed in ωB97X-D3(BJ) and def2-TZVP (def2-SVP on C and H past 12 atoms), with core potentials beyond Kr, and with diffuse s and p functions for an anion. Differences of its forces gave the harmonic vibrations. Hirshfeld's charges and spins rest on spherical, spin-restricted Hartree–Fock atoms in their ground configurations, with fractional fillings.", "search": "A neutral's shapes, conformers and spins were searched with the learned potential OrbMol-v2, and then with DFT. Each ion was relaxed in its likely spins, first in def2-SVP, from the neutral's structure, from forms that the potential proposed and, with up to 8 atoms, from stretched and bent ones. It's the lowest form that any start reached, even if its bonds changed. Other isomers weren't searched for, and may lie lower.", "energies": "Differences of single points on those structures, with all electrons and scalar relativity (X2C), in x2c-TZVPPall with diffuse s, p and d functions (on H, x2c-TZVPall with a diffuse s). Each electronic state is the lowest found in ωB97X-D3(BJ), and the other methods start from it. Open shells are unrestricted, and so is a singlet where that was found to lower it. The main method is ωB97M-V, whose VV10 term is added after convergence, and B2GP-PLYP is a double hybrid. Each species has the spin that is lowest in ωB97M-V, unless all three other functionals put another lower. PBE0, and r²SCAN more so, tend to spread a hole or an extra electron too widely, which makes such ions too stable. An anion counts only if it holds its electron, in ωB97M-V and at its own structure, since the energy of one that doesn't depends on the basis.", "CCSD(T)": "On BHandHLYP's determinant of the same state, in x2c-QZVPPall with diffuse s to f functions (on H, x2c-TZVPPall with diffuse s and p). The empty orbitals are cut to the natural ones with fillings over about 10⁻⁴, and MP2 adds the rest. The valence is correlated, with the outer core of groups 1 to 12 and the filled d shell of groups 13 and 14. It isn't extrapolated to a complete basis.", "shared_terms": "Every method's value includes the same spin–orbit shift, from two-component X2C with Boettger's screening, in a split-valence basis, with 30% exact and 70% non-collinear Slater exchange, whose spin part is scaled where a transition metal's spin would otherwise change. In tests that scaling itself lowered a state by up to 0.14 eV (2% of an ionisation energy), and which states had it isn't recorded. The shift can also miss much of a degenerate level's lowering, which matters most in small radicals of heavy metals. Adiabatic values and thresholds are for 0 K, with the same unscaled zero-point energies. Vertical ones have none. An affinity is positive where the anion lies below the neutral.", "neutrals_whose_search_was_refined_in_PBE0-D3(BJ)_in_dft": ["LaH(OEt)2", "La(OEt)2", "OEt"]}, "checks_against_measurements": ["On 24 measured vertical ionisation energies of transition metals' compounds (d⁰ and d¹⁰ halides and oxides, metallocenes and two carbonyls), ωB97M-V is off by a mean of 0.22 eV (2.3%), which passes the limit of 5% that was set beforehand, as do its trends. It had no case like this one, so this counts as unchecked.", "On 23 measured adiabatic ionisation energies of transition metals' compounds (small oxides, carbonyls, Cp compounds and three monofluorides), ωB97M-V is off by a mean of 0.22 eV (2.9%), which passes the limit of 5% that was set beforehand, as do its trends. It had no case like this one, so this counts as unchecked.", "On 36 measured adiabatic electron affinities of transition metals' compounds (mostly oxides and carbonyls, with only two halides), ωB97M-V is off by a mean of 0.20 eV (9.8%), which passes the limit of 12% that was set beforehand, as do its trends. It had no case like this one, so this counts as unchecked.", "On 14 measured vertical detachment energies (two thirds of them of metal halides' closed-shell anions), ωB97M-V is off by a mean of 0.13 eV (2.7%), but that is too few to judge. It gave no value for 1 more. Its mean signed error is -2.0%, and its largest is 0.22 eV. Its differences between related molecules are 17% off, and 5 of the 5 that are clearly not zero have the right sign. The other methods' mean errors are PBE0-D3(BJ) 11.1% on 14, r²SCAN-D4 15.0% on 14, B2GP-PLYP-D3(BJ) 5.4% on 14, CCSD(T) 1.2% on 14.", "On 16 measured thresholds of dissociative ionisation (of halomethanes, three hydrides and three carbonyls), ωB97M-V is off by a mean of 0.25 eV (2.1%), which passes the limit of 3% that was set beforehand, as do its trends. It had no case like this one, so this counts as unchecked.", "Vertical affinities and the other thresholds have no check of their own."], "check_of_the_search": "120 of these molecules, of up to 25 atoms, were drawn at random and calculated again from other starts, with twice the search. Of 63 main-group ones, 59 kept their ionisation energies and adiabatic affinity within 0.05 eV (about 0.5% of an ionisation energy), and in 1 a value changed by over 0.2 eV or only one search found the ion. Of 57 with a transition metal, 54 kept their ionisation energies and adiabatic affinity within 0.05 eV (about 0.5% of an ionisation energy), and in none a value changed by over 0.2 eV or only one search found the ion.", "check_in_a_second_code": "Psi4 1.11 repeated ωB97M-V's single points for 56 small molecules drawn at random, from its own first guess and with no search for the electronic state. Of 99 adiabatic ionisation energies and affinities, 88 agree within 0.02 eV (about 0.2% of an ionisation energy, or 1% of an affinity), and 9 differ by over 0.1 eV. In 8 of those Psi4's total energies are the higher, as they would be if it stopped in a higher state. The median difference is 0.3 meV. ", "doubts": ["Some of these results are doubtful; see the notes after them."], "ionisation": {"vertical_ionisation_energy": {"eV": {"ωB97M-V": 8.29, "PBE0-D3(BJ)": 7.94, "r²SCAN-D4": 7.66, "B2GP-PLYP-D3(BJ)": 8.01, "CCSD(T)": 8.12}, "agreement": "They agree on its sign, and span 0.63 eV (8% of ωB97M-V's).", "of_which_eV": {"spin–orbit": 0.0}}, "adiabatic_ionisation_energy": {"the_ion_is": "rearranged", "eV": {"ωB97M-V": 6.85, "PBE0-D3(BJ)": 6.69, "r²SCAN-D4": 6.7, "B2GP-PLYP-D3(BJ)": 6.7, "CCSD(T)": 6.79}, "agreement": "They agree on its sign, and span 0.16 eV (2% of ωB97M-V's).", "of_which_eV": {"zero-point": 0.23, "spin–orbit": 0.0}}, "the_ion's_relaxation_from_the_neutral's_structure_in_ωB97M-V_eV": -1.66, "the_orbital_that_is_emptied_in_ωB97M-V": {"percent_on": {"H 1s": 65, "La 5d": 12, "La 6s": 10, "O 2p": 7}, "rms_radius_Å": 1.6, "without_that_electron_it_is_a": "doublet"}, "notes": ["LaH(OEt)2⁺ has 1 new O–H contact at a bonding distance (0.97 Å).", "A spectrum is unlikely to show the adiabatic value, since that form is so unlike the neutral, and a barrier may lie between them.", "In the search's def2-SVP, the lowest form with the neutral's bonds is a doublet 1.1 eV higher, which may not be a minimum."]}, "attachment": {"vertical_electron_affinity": {"eV": {"ωB97M-V": 0.36, "PBE0-D3(BJ)": 0.53, "r²SCAN-D4": 0.53, "B2GP-PLYP-D3(BJ)": 0.46, "CCSD(T)": 0.5}, "agreement": "They agree on its sign, and span 0.17 eV (47% of ωB97M-V's).", "of_which_eV": {"spin–orbit": 0.0}}, "adiabatic_electron_affinity": {"eV": {"ωB97M-V": 0.43, "PBE0-D3(BJ)": 0.58, "r²SCAN-D4": 0.59, "B2GP-PLYP-D3(BJ)": 0.53, "CCSD(T)": 0.58}, "agreement": "They agree on its sign, and span 0.16 eV (37% of ωB97M-V's).", "of_which_eV": {"zero-point": 0.04, "spin–orbit": 0.0}}, "anion's_vertical_detachment_energy": {"eV": {"ωB97M-V": 0.54, "PBE0-D3(BJ)": 0.69, "r²SCAN-D4": 0.68, "B2GP-PLYP-D3(BJ)": 0.63, "CCSD(T)": 0.68}, "agreement": "They agree on its sign, and span 0.15 eV (28% of ωB97M-V's).", "of_which_eV": {"spin–orbit": 0.0}}, "the_ion's_relaxation_from_the_neutral's_structure_in_ωB97M-V_eV": -0.03, "the_extra_electron's_orbital_in_the_relaxed_anion_in_ωB97M-V": {"percent_on": {"La 6s": 40, "La 5d": 21, "beyond the free atoms' filled and partly filled shells": 35}, "rms_radius_Å": 3.1, "without_that_electron_it_is_a": "singlet"}}, "breaking": {"a_threshold_is": "The least energy that an electron has to bring, for two parts at rest in their lowest forms. An ion can appear later than that, since no barrier or rate of breaking is calculated, and attachment happens only at the molecule's resonances, which aren't calculated either. A negative threshold means that the step gives out energy. To break a bond into neutrals or an ion pair, an electron usually has to excite the molecule first, which can take several eV more than the energy given. Only the breaks that are listed were calculated, and another, such as one within a ligand or the loss of H2 or HX, may need less.", "breaks": [{"parts": [{"species": "La(OEt)2", "name": "diethoxolanthanum", "spins": {"La(OEt)2": "doublet", "La(OEt)2⁺": "singlet", "La(OEt)2⁻": "singlet"}, "in_ωB97M-V_eV": {"adiabatic ionisation energy": 4.67, "adiabatic electron affinity": 0.63}}, {"species": "H", "name": "hydrogen atom", "spins": {"H": "doublet", "H⁺": "singlet", "H⁻": "singlet"}, "in_ωB97M-V_eV": {"adiabatic ionisation energy": 13.45, "adiabatic electron affinity": 0.76}}], "thresholds": [{"bond dissociation energy at 0 K": "LaH(OEt)2 → La(OEt)2 + H", "eV": {"ωB97M-V": 2.89, "PBE0-D3(BJ)": 2.64, "r²SCAN-D4": 2.67, "B2GP-PLYP-D3(BJ)": 2.65, "CCSD(T)": 2.76}, "agreement": "They agree on its sign, and span 0.25 eV (9% of ωB97M-V's).", "of_which_eV": {"zero-point": -0.11, "spin–orbit": 0.01}}, {"dissociative ionisation": "e⁻ + LaH(OEt)2 → La(OEt)2⁺ + H + 2 e⁻", "eV": {"ωB97M-V": 7.56, "PBE0-D3(BJ)": 7.4, "r²SCAN-D4": 7.41, "B2GP-PLYP-D3(BJ)": 7.4, "CCSD(T)": 7.5}, "agreement": "They agree on its sign, and span 0.16 eV (2% of ωB97M-V's).", "of_which_eV": {"zero-point": -0.09, "spin–orbit": 0.01}, "dissociation_energy_of_LaH(OEt)2⁺_into_these_in_ωB97M-V_eV": 0.71}, {"dissociative ionisation": "e⁻ + LaH(OEt)2 → La(OEt)2 + H⁺ + 2 e⁻", "eV": {"ωB97M-V": 16.34, "PBE0-D3(BJ)": 16.28, "r²SCAN-D4": 16.28, "B2GP-PLYP-D3(BJ)": 16.22, "CCSD(T)": 16.36}, "agreement": "They agree on its sign, and span 0.14 eV (1% of ωB97M-V's).", "of_which_eV": {"zero-point": -0.11, "spin–orbit": 0.01}, "dissociation_energy_of_LaH(OEt)2⁺_into_these_in_ωB97M-V_eV": 9.49}, {"dissociative attachment": "e⁻ + LaH(OEt)2 → La(OEt)2⁻ + H", "eV": {"ωB97M-V": 2.26, "PBE0-D3(BJ)": 2.09, "r²SCAN-D4": 2.22, "B2GP-PLYP-D3(BJ)": 2.04, "CCSD(T)": 1.96}, "agreement": "They agree on its sign, and span 0.30 eV (13% of ωB97M-V's).", "of_which_eV": {"zero-point": -0.14, "spin–orbit": 0.02}, "dissociation_energy_of_LaH(OEt)2⁻_into_these_in_ωB97M-V_eV": 2.69}, {"dissociative attachment": "e⁻ + LaH(OEt)2 → La(OEt)2 + H⁻", "eV": {"ωB97M-V": 2.13, "PBE0-D3(BJ)": 2.06, "r²SCAN-D4": 1.99, "B2GP-PLYP-D3(BJ)": 2.14, "CCSD(T)": 2.03}, "agreement": "They agree on its sign, and span 0.15 eV (7% of ωB97M-V's).", "of_which_eV": {"zero-point": -0.11, "spin–orbit": 0.01}, "dissociation_energy_of_LaH(OEt)2⁻_into_these_in_ωB97M-V_eV": 2.56}, {"ion pair": "e⁻ + LaH(OEt)2 → La(OEt)2⁺ + H⁻ + e⁻", "eV": {"ωB97M-V": 6.79, "PBE0-D3(BJ)": 6.82, "r²SCAN-D4": 6.73, "B2GP-PLYP-D3(BJ)": 6.89, "CCSD(T)": 6.78}, "agreement": "They agree on its sign, and span 0.16 eV (2% of ωB97M-V's).", "of_which_eV": {"zero-point": -0.09, "spin–orbit": 0.01}}]}, {"parts": [{"species": "LaH(OEt)", "name": "ethoxohydridolanthanum", "spins": {"LaH(OEt)": "doublet", "LaH(OEt)⁺": "singlet", "LaH(OEt)⁻": "singlet"}, "in_ωB97M-V_eV": {"adiabatic ionisation energy": 5.0, "adiabatic electron affinity": 0.68}}, {"species": "OEt", "name": "ethoxyl radical", "spins": {"OEt": "doublet", "OEt⁺": "singlet", "OEt⁻": "singlet"}, "in_ωB97M-V_eV": {"adiabatic ionisation energy, to OEt⁺ (rearranged)": 6.28, "adiabatic electron affinity": 1.55}, "notes": ["OEt⁺ has 1 stretched or broken C–H bond (1.89 Å) and 1 new O–H contact at a bonding distance (0.98 Å).", "In the search's def2-SVP, the lowest form with the neutral's bonds is a triplet 3.9 eV higher, which may not be a minimum."]}], "thresholds": [{"bond dissociation energy at 0 K": "LaH(OEt)2 → LaH(OEt) + OEt", "eV": {"ωB97M-V": 4.81, "PBE0-D3(BJ)": 4.55, "r²SCAN-D4": 4.51, "B2GP-PLYP-D3(BJ)": 4.79, "CCSD(T)": 4.87}, "agreement": "They agree on its sign, and span 0.36 eV (7% of ωB97M-V's).", "of_which_eV": {"zero-point": -0.15, "spin–orbit": 0.02}}, {"dissociative ionisation": "e⁻ + LaH(OEt)2 → LaH(OEt)⁺ + OEt + 2 e⁻", "eV": {"ωB97M-V": 9.82, "PBE0-D3(BJ)": 9.65, "r²SCAN-D4": 9.62, "B2GP-PLYP-D3(BJ)": 9.87, "CCSD(T)": 9.92}, "agreement": "They agree on its sign, and span 0.30 eV (3% of ωB97M-V's).", "of_which_eV": {"zero-point": -0.12, "spin–orbit": 0.01}, "dissociation_energy_of_LaH(OEt)2⁺_into_these_in_ωB97M-V_eV": 2.97}, {"dissociative ionisation": "e⁻ + LaH(OEt)2 → LaH(OEt) + OEt⁺ (rearranged) + 2 e⁻", "eV": {"ωB97M-V": 11.09, "PBE0-D3(BJ)": 10.95, "r²SCAN-D4": 10.96, "B2GP-PLYP-D3(BJ)": 11.08, "CCSD(T)": 11.18}, "agreement": "They agree on its sign, and span 0.23 eV (2% of ωB97M-V's).", "of_which_eV": {"zero-point": -0.03, "spin–orbit": 0.02}, "dissociation_energy_of_LaH(OEt)2⁺_into_these_in_ωB97M-V_eV": 4.24}, {"dissociative attachment": "e⁻ + LaH(OEt)2 → LaH(OEt)⁻ + OEt", "eV": {"ωB97M-V": 4.14, "PBE0-D3(BJ)": 3.94, "r²SCAN-D4": 3.88, "B2GP-PLYP-D3(BJ)": 4.12, "CCSD(T)": 4.02}, "agreement": "They agree on its sign, and span 0.26 eV (6% of ωB97M-V's).", "of_which_eV": {"zero-point": -0.18, "spin–orbit": 0.0}, "dissociation_energy_of_LaH(OEt)2⁻_into_these_in_ωB97M-V_eV": 4.57}, {"dissociative attachment": "e⁻ + LaH(OEt)2 → LaH(OEt) + OEt⁻", "eV": {"ωB97M-V": 3.27, "PBE0-D3(BJ)": 3.09, "r²SCAN-D4": 3.02, "B2GP-PLYP-D3(BJ)": 3.18, "CCSD(T)": 3.21}, "agreement": "They agree on its sign, and span 0.25 eV (8% of ωB97M-V's).", "of_which_eV": {"zero-point": -0.14, "spin–orbit": 0.02}, "dissociation_energy_of_LaH(OEt)2⁻_into_these_in_ωB97M-V_eV": 3.7}, {"ion pair": "e⁻ + LaH(OEt)2 → LaH(OEt)⁺ + OEt⁻ + e⁻", "eV": {"ωB97M-V": 8.27, "PBE0-D3(BJ)": 8.19, "r²SCAN-D4": 8.13, "B2GP-PLYP-D3(BJ)": 8.26, "CCSD(T)": 8.27}, "agreement": "They agree on its sign, and span 0.14 eV (2% of ωB97M-V's).", "of_which_eV": {"zero-point": -0.12, "spin–orbit": 0.01}}]}], "notes": ["In ωB97M-V the lowest dissociative ionisation here is e⁻ + LaH(OEt)2 → La(OEt)2⁺ + H + 2 e⁻, at 7.56 eV. It's the lowest in the other methods too.", "In ωB97M-V the lowest dissociative attachment here is e⁻ + LaH(OEt)2 → La(OEt)2 + H⁻, at 2.13 eV. Another is lower in B2GP-PLYP-D3(BJ) and CCSD(T)."]}, "structures": [{"species": "LaH(OEt)2", "spin": "singlet", "in_ωB97X-D3(BJ)": {"parts": [{"part": "La", "count": 1, "Hirshfeld_charge_e": 0.93}, {"part": "H", "count": 1, "distances_Å": {"La–H": 2.184}, "Hirshfeld_charge_e": -0.3}, {"part": "OEt", "count": 2, "distances_Å": {"La–O": 2.165}, "Hirshfeld_charge_e": -0.32}], "angles_degrees": {"H–La–O": [111], "O–La–O": [113]}, "zero_point_energy_eV": 3.912, "atoms_Å": "La 0.000 0.000 0.000; H -1.539 -1.429 -0.600; C 1.143 3.013 -2.587; C -0.148 3.049 -1.778; O -0.283 1.917 -0.964; H 1.241 3.907 -3.224; H 1.167 2.123 -3.238; H 2.018 2.969 -1.917; H -0.167 3.963 -1.153; H -1.014 3.121 -2.465; C 3.450 -0.604 -2.197; C 3.259 -1.121 -0.776; O 1.986 -0.811 -0.281; H 3.324 0.490 -2.231; H 2.707 -1.057 -2.874; H 4.455 -0.848 -2.579; H 3.411 -2.218 -0.756; H 4.035 -0.684 -0.117"}}, {"species": "LaH(OEt)2⁺", "spin": "doublet", "⟨S²⟩_in_ωB97M-V": 0.75, "starts_relaxed": {"by the learned potential": 33, "by DFT": 4}, "in_ωB97X-D3(BJ)": {"parts": [{"part": "La", "count": 1, "Hirshfeld_charge_e": 0.89, "Hirshfeld_spin": 0.97}, {"part": "H", "count": 1, "distances_Å": {"La–H": 3.197}, "Hirshfeld_charge_e": 0.21, "Hirshfeld_spin": 0.0}, {"part": "OEt", "count": 1, "distances_Å": {"La–O": 2.076}, "Hirshfeld_charge_e": -0.19, "Hirshfeld_spin": 0.01}, {"part": "OEt", "count": 1, "distances_Å": {"La–O": 2.516}, "Hirshfeld_charge_e": 0.09, "Hirshfeld_spin": 0.01}], "angles_degrees": {"H–La–O": [14, 108], "O–La–O": [97]}, "zero_point_energy_eV": 4.143, "atoms_Å": "La 0.000 0.000 0.000; H 2.253 -2.046 -0.980; C 2.182 3.231 -1.801; C 1.027 3.248 -0.815; O 0.621 1.924 -0.471; H 2.467 4.259 -2.071; H 1.901 2.701 -2.724; H 3.068 2.741 -1.364; H 1.310 3.775 0.111; H 0.159 3.774 -1.247; C 3.920 -0.339 -2.115; C 3.455 -0.481 -0.683; O 2.149 -1.158 -0.609; H 3.202 0.245 -2.709; H 4.068 -1.322 -2.591; H 4.888 0.186 -2.132; H 4.160 -1.054 -0.062; H 3.289 0.497 -0.209"}}, {"species": "LaH(OEt)2⁻", "spin": "doublet", "⟨S²⟩_in_ωB97M-V": 0.75, "starts_relaxed": {"by the learned potential": 33, "by DFT": 3}, "in_ωB97X-D3(BJ)": {"parts": [{"part": "La", "count": 1, "Hirshfeld_charge_e": 0.15, "Hirshfeld_spin": 0.95}, {"part": "H", "count": 1, "distances_Å": {"La–H": 2.237}, "Hirshfeld_charge_e": -0.33, "Hirshfeld_spin": 0.01}, {"part": "OEt", "count": 2, "distances_Å": {"La–O": 2.21}, "Hirshfeld_charge_e": -0.41, "Hirshfeld_spin": 0.02}], "angles_degrees": {"H–La–O": [107], "O–La–O": [108]}, "zero_point_energy_eV": 3.869, "atoms_Å": "La 0.000 0.000 0.000; H -1.433 -1.458 -0.906; C 1.202 2.976 -2.671; C -0.106 3.025 -1.880; O -0.273 1.909 -1.079; H 1.324 3.871 -3.307; H 1.226 2.082 -3.316; H 2.062 2.917 -1.983; H -0.119 3.953 -1.267; H -0.952 3.122 -2.597; C 3.489 -0.644 -2.360; C 3.290 -1.073 -0.905; O 2.028 -0.755 -0.436; H 3.353 0.446 -2.460; H 2.745 -1.138 -3.006; H 4.499 -0.906 -2.724; H 3.473 -2.168 -0.827; H 4.074 -0.589 -0.280"}}], "notes_on_the_results": {"doubts": ["In the reference determinant of CCSD(T), LaH(OEt)⁻ is a mixture of spins (⟨S²⟩ is 0.36, against 0.00 for a pure singlet), which makes CCSD(T) less sure.", "OEt keeps 1 imaginary mode, of up to 64i cm⁻¹, which pushing the atoms that way didn't remove."]}, "run_times": ["ωB97X-D3(BJ) relaxations of a neutral species, with its vibrations, and its single points in four functionals and with spin–orbit coupling, and its ions at that structure, its Hartree–Fock orbitals and its dipole in small fields, in PySCF, 2 runs (17 to 18 atoms): 1,048 to 1,380 s each on 8 vCPUs (AMD EPYC).", "CCSD(T) in a quadruple-zeta basis, in PySCF, 12 runs (17 to 18 atoms): 558 to 11,351 s each on 32 vCPUs (AMD EPYC, Intel Xeon).", "search over the ions' shapes, conformers and spins, with the learned potential OrbMol-v2, 4 runs (8 to 18 atoms): 46 to 110 s each on 4 vCPUs (AMD EPYC, Intel Xeon).", "ωB97X-D3(BJ) relaxations of a cation, with its vibrations, and its single points in four functionals and with spin–orbit coupling, in PySCF, 2 runs (17 to 18 atoms): 694 to 1,017 s each on 8 vCPUs (AMD EPYC).", "ωB97X-D3(BJ) relaxations of an anion, with its vibrations, and its single points in four functionals and with spin–orbit coupling, in PySCF, 2 runs (17 to 18 atoms): 1,393 to 1,477 s each on 8 vCPUs (AMD EPYC).", "ωB97X-D3(BJ) relaxations of a neutral species, with its vibrations, and its single points in four functionals and with spin–orbit coupling, and its ions at that structure, its Hartree–Fock orbitals and its dipole in small fields, in PySCF, 3 runs (1 to 10 atoms): 6 to 1,235 s each on 4 vCPUs (AMD EPYC).", "CCSD(T) in a quadruple-zeta basis, in PySCF, 6 runs (1 to 8 atoms): 4 to 244 s each on 4 vCPUs (AMD EPYC).", "ωB97X-D3(BJ) relaxations of a cation, with its vibrations, and its single points in four functionals and with spin–orbit coupling, in PySCF, 3 runs (1 to 10 atoms): 4 to 486 s each on 4 vCPUs (AMD EPYC).", "ωB97X-D3(BJ) relaxations of an anion, with its vibrations, and its single points in four functionals and with spin–orbit coupling, in PySCF, 3 runs (1 to 10 atoms): 4 to 1,301 s each on 4 vCPUs (AMD EPYC).", "search over shapes, conformers and spins, with the learned potential OrbMol-v2 (10 atoms): 20 s on 4 vCPUs (AMD EPYC).", "CCSD(T) in a quadruple-zeta basis, in PySCF, 6 runs (10 atoms): 201 to 1,356 s each on 8 vCPUs (AMD EPYC)."]}